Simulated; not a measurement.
{"formula": "La2Pd3ZnSb4", "space_group": "P-4m2", "property": "Mössbauer parameters", "of": {"nucleus": "121Sb"}, "method": {"name": "r²SCAN", "program": "dft", "known_error": "In our tests its isomer shifts missed 16 measured ones by 0.5 mm/s on average, and its quadrupole couplings missed 83 measured ones of various elements, three of them Sb's, by 10% in the median."}, "notes": ["The parameters are for atoms at rest. Velocities are for the γ ray of 37.13 keV. The coupling is eQVzz, for the ground level's tabulated quadrupole moment Q of −543 mb (Stone, IAEA, INDC(NDS)-0833, 2021). A site's number counts its element's sites in the structure's order.", "The isomer shift is against InSb, from the density at the nucleus by a straight line that is fitted to the measured shifts of 16 sites. In our tests that line put InSb itself at +0.47 mm/s, and not at zero. How well it ranks similar crystals hasn't been tested.", "Spin–orbit coupling is left out, which can move the gradients at and beside Sb. In our tests it moved some heavy elements' by next to nothing, and Bi's in Bi₂Se₃ by over half.", "Where the asymmetry is near 1, the signs and Vzz's axis say little."], "values": {"sites": {"Sb1": {"isomer_shift_mm_per_s": -0.73, "quadrupole_coupling_mm_per_s": 9.78, "Vzz_1e21_V_per_m2": -22.3, "asymmetry": 0, "Vzz_axis": "along c"}, "Sb2": {"isomer_shift_mm_per_s": -0.7, "quadrupole_coupling_mm_per_s": 10.08, "Vzz_1e21_V_per_m2": -23.0, "asymmetry": 0, "Vzz_axis": "along c"}, "Sb3": {"isomer_shift_mm_per_s": 1.83, "quadrupole_coupling_mm_per_s": -3.2, "Vzz_1e21_V_per_m2": 7.29, "asymmetry": 0.88, "Vzz_axis": "at right angles to c"}}, "mean_isomer_shift_mm_per_s": 0.56}, "structure": {"cell": {"a": 4.556, "c": 11.14}, "sites": [["La", "2g", 0, 0.5, 0.2443], ["Pd", "1a", 0, 0, 0], ["Pd", "2g", 0, 0.5, 0.6323], ["Zn", "1b", 0.5, 0.5, 0], ["Sb", "1c", 0.5, 0.5, 0.5], ["Sb", "1d", 0, 0, 0.5], ["Sb", "2g", 0, 0.5, 0.8658]], "relaxed_in": "r²SCAN", "starting_structure": "a calculated one from the Alexandria database"}, "ground_state": {"method": "r²SCAN", "program": "dft", "energy_above_hull_meV_per_atom": 69, "magnetic_order": "none"}, "notes_on_the_results": {"notes": ["By Löwdin's projections, Sb1's valence shell holds 1.65 s and 3.42 p electrons, of which the p orbital along the axis of Vzz holds 1.31 electrons, and the two across it 1.05 each on average; Sb2's valence shell holds 1.65 s and 3.42 p electrons, of which the p orbital along the axis of Vzz holds 1.32 electrons, and the two across it 1.05 each on average; Sb3's valence shell holds 1.57 s and 3.93 p electrons, of which the p orbital along the axis of Vzz holds 1.31 electrons, and the two across it 1.31 each on average. These counts move charge from anions to cations, so they compare only between sites with like neighbours, and to about 0.03 electron. In our tests such counts followed large changes of a gradient, but not always those of about 10%. In a few test crystals an s electron was worth about −19 mm/s of shift, and a p electron +1."]}, "run_times": {"this_property": ["r²SCAN single point with electric field gradients (10 atoms, 1,620 k-points): 31 s on 16 vCPUs (AMD EPYC).", "r²SCAN single point with electric field gradients (10 atoms, 784 k-points): 51 s on 4 vCPUs (AMD EPYC).", "r²SCAN single point (10 atoms, 384 k-points): 42 s on 4 vCPUs (AMD EPYC).", "Together these used 14 vCPU-minutes."]}}